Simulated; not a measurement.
{"formula": "Hf3Ru4Sb", "space_group": "R-3m", "property": "relaxed structure and formation energy", "method": {"name": "r²SCAN", "program": "dft", "known_error": "On alloys and other crystals with few anions or none in our tests, it missed measured formation enthalpies by 0.05 eV per atom and volumes by 1.5% on average. Its competing phases and elements may have used any of our builds. Put on one zero, their energies agreed within 0.13 meV per atom in nine of ten, but about one magnetic run in fifty ended in another state."}, "notes": ["A learned potential took the relaxation's first steps, and DFT finished it. No distortion of lower symmetry was looked for, except any that an order of spins or orbitals brings, so the crystal may be unstable against one.", "The values with spin–orbit coupling rest on a further run, with no atom moved and the spins started along c. All the others leave it out.", "The hull is built from a list of measured and predicted phases of these elements, in the same method. Most of those were relaxed by a learned potential and then loosely by DFT, which in a few left the potential's cell as it was.", "In our tests the cohesive energies of 22 transition metals missed by 0.4 eV per atom on average, and a compound carries its elements' errors in proportion.", "The states at the Fermi level are averaged over about 0.1 eV.", "A label such as Hf1 counts that element's sites, in the structure's order.", "The formation energy is relative to hcp Hf, hcp Ru and rhombohedral Sb.", "Our list of phases has no other structure of this formula, so none was compared.", "The magnetic orders were compared without spin–orbit coupling, which is strong on Ru, and can change which is lowest."], "caution": "Some of these results are doubtful; see the notes after them.", "values": {"formation_energy_eV_per_atom": -0.689, "energy_above_hull_meV_per_atom": 37, "cohesive_energy_eV_per_atom": 6.54, "band_gap_eV": 0.0, "states_at_fermi_level_per_eV_per_atom": 0.48, "unenhanced_sommerfeld_coefficient_mJ_per_K2_per_mol_of_atoms": 1.12, "density_g_per_cm3": 13.14, "volume_Å3_per_atom": 16.77, "magnetic_order": "ferromagnetic", "kind_of_order_is_decided_in_this_method": true, "net_moment_μB_per_formula_unit": 0.93, "formation_energy_with_spin_orbit_eV_per_atom": -0.693, "band_gap_with_spin_orbit_eV": 0.0, "states_at_fermi_level_with_spin_orbit_per_eV_per_atom": 0.48, "dimensions_of_bonding": 3, "is_polar": false, "nearest_neighbours_Å": {"Hf–Ru": 2.75, "Ru–Sb": 2.81}, "neighbours": {"Hf1": "8 Ru (2 at 2.75 and 6 at 2.78 Å) and 6 Hf at 3.24 Å", "Hf2": "8 Ru (3 at 2.76, 4 at 2.81 and 1 at 2.84 Å), 3 Sb at 3.21 Å and 3 Hf at 3.24 Å", "Ru1": "5 Hf (1 at 2.75, 3 at 2.76 and 1 at 2.84 Å), 3 Sb at 2.81 Å and 6 Ru (3 at 3.21 and 3 at 3.29 Å)", "Ru2": "7 Hf (3 at 2.78 and 4 at 2.81 Å), 1 Sb at 2.84 Å and 6 Ru (3 at 3.19 and 3 at 3.21 Å)", "Sb": "8 Ru (6 at 2.81 and 2 at 2.84 Å) and 6 Hf at 3.21 Å"}, "lowest_mixture_of_other_formulas": [{"formula": "HfRu", "space_group": "Pm-3m", "share_of_atoms": 0.5, "formation_energy_eV_per_atom": -0.864, "structure_is_from": "the Materials Project"}, {"formula": "Hf2Ru3Sb2", "space_group": "R3m", "share_of_atoms": 0.438, "formation_energy_eV_per_atom": -0.672, "structure_is_from": "OQMD"}, {"formula": "Ru", "share_of_atoms": 0.062}], "energy_above_that_mixture_meV_per_atom": 37}, "structure": {"cell": {"a": 4.548, "c": 22.47}, "sites": [["Hf", "3a", 0, 0, 0], ["Hf", "6c", 0, 0, 0.2487], ["Ru", "6c", 0, 0, 0.1225], ["Ru", "6c", 0, 0, 0.3737], ["Sb", "3b", 0, 0, 0.5]], "relaxed_in": "r²SCAN", "before_relaxation": {"source": "a guess, made by putting other elements into another crystal's structure, and relaxing or resizing it with learned potentials", "space_group": "R-3m", "cell": {"a": 4.556, "c": 22.33}, "sites": [["Hf", "3a", 0, 0, 0], ["Hf", "6c", 0, 0, 0.2482], ["Ru", "6c", 0, 0, 0.1248], ["Ru", "6c", 0, 0, 0.3755], ["Sb", "3b", 0, 0, 0.5]]}}, "notes_on_the_results": {"notes": ["The relaxed crystal is itself among the listed phases, one built by analogy with a form of Hf₃Ru₄In.", "DFT often gives a metal weak moments that the real one lacks, so this one's may not be real."]}, "run_times": {"relaxation_and_ground_state": ["The learned potential PET-MAD, first guess at the structure, which DFT may not use (8 atoms): 13 s on 4 vCPUs (AMD EPYC).", "r²SCAN single point, 8 runs: from 9 s (8 atoms, 64 k-points, spin-polarised) to 41 s (16 atoms, 128 k-points, spin-polarised, light settings) on 4 vCPUs (AMD EPYC), summing to 3.2 min.", "r²SCAN single point, 9 runs (spin-polarised): from 13 s (8 atoms, 864 k-points) to 72 s (16 atoms, 432 k-points) on 16 vCPUs (AMD EPYC), summing to 4.8 min.", "r²SCAN relaxation, 4 runs (spin-polarised): from 16 s (8 atoms, 256 k-points, 6 steps) to 2.4 min (16 atoms, 432 k-points, 5 steps) on 16 vCPUs (AMD EPYC), summing to 4.8 min.", "r²SCAN single point, 2 runs (8 atoms, 256 k-points, spin-polarised, light settings): 95 to 98 s each on 4 vCPUs (AMD EPYC).", "r²SCAN single point, 2 runs (16 atoms, 128 k-points, spin-polarised, light settings): 43 to 51 s each on 16 vCPUs (AMD EPYC).", "r²SCAN single point with band energies, 3 runs (8 atoms, 864 k-points, spin-polarised): from 14 s (bands at 12 k-points) to 26 s (bands at 180 k-points) on 16 vCPUs (AMD EPYC), summing to 55 s.", "r²SCAN single point with density of states (8 atoms, 196 k-points, 1,568-point k-mesh for the density of states, spin-polarised): 18 s on 16 vCPUs (AMD EPYC).", "r²SCAN+SOC single point with density of states (8 atoms, 196 k-points, 1,568-point k-mesh for the density of states): 37 s on 16 vCPUs (AMD EPYC).", "Together these used 3.9 vCPU-hours."]}}